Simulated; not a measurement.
{"formula": "BaHgS2", "space_group": "Pmc2_1", "property": "effective masses", "method": {"name": "r²SCAN+rVV10 without spin–orbit coupling or phonons, as the bare bands' conductivity masses, averaged over each edge's carriers at 300 K", "program": "The DFT code and BoltzTraP2 26.3.1", "known_error": "In our tests against HSE06 with spin–orbit coupling, r²SCAN's mean masses were 8% off for the electrons of 12 semiconductors and 13% off for the holes of nine, which were mostly too light."}, "notes": ["A carrier's mass is the harmonic mean over directions.", "The distance to the next band is the least at one k-point, among the states within 0.1 eV of the edge.", "Spin–orbit coupling on its heavy atoms can change the masses markedly.", "Coordinates of k are in the reciprocal axes of the conventional cell.", "The remaining notes are on the crystal's structure and ground state.", "The gap in r²SCAN+rVV10 is typically 20 to 30% too narrow, by our tests."], "values": {"electron_mass_mₑ": 0.39, "electron_masses_by_direction_mₑ": {"along a": 0.23, "along b": 0.56, "along c": 0.66}, "electron_density_of_states_mass_mₑ": 0.42, "effective_density_of_conduction_states_at_300_K_per_cm3": 6.9e+18, "conduction_bottom_at": "zone-boundary point k = (0, 0.5, 0)", "distance_to_the_next_conduction_band_eV": 0.48, "hole_mass_mₑ": 2.0, "hole_masses_by_direction_mₑ": {"along a": 1.6, "along c": 1.6, "along b": 3.8}, "hole_density_of_states_mass_mₑ": 2.3, "effective_density_of_valence_states_at_300_K_per_cm3": 9e+19, "valence_top_at": "near k = (0.05, 0, 0)", "distance_to_the_next_valence_band_eV": 0.0}, "structure": {"cell": {"a": 4.218, "b": 14.363, "c": 7.337}, "sites": [["Ba", "2a", 0, 0.1015, 0], ["Ba", "2a", 0, 0.3911, 0.3221], ["Hg", "2b", 0.5, 0.142, 0.5035], ["Hg", "2b", 0.5, 0.3523, 0.8395], ["S", "2a", 0, 0.2234, 0.6155], ["S", "2b", 0.5, 0.0159, 0.2745], ["S", "2b", 0.5, 0.262, 0.1067], ["S", "2b", 0.5, 0.4688, 0.6142]], "relaxed_in": "r²SCAN+rVV10", "starting_structure": "a measured one from the Crystallography Open Database"}, "ground_state": {"method": "r²SCAN+rVV10", "program": "dft", "energy_above_hull_meV_per_atom": 0, "magnetic_order": "none"}, "run_times": {"this_property": ["r²SCAN+rVV10 single point with band energies, 6 runs (16 atoms, 24 k-points): from 13 s (bands at 32 k-points) to 48 s (bands at 320 k-points) on 16 vCPUs (AMD EPYC), summing to 3.3 min.", "r²SCAN+rVV10 single point with band energies (16 atoms, 24 k-points, bands at 1 k-point): 17 s on 4 vCPUs (AMD EPYC).", "BoltzTraP2, band interpolation and Boltzmann transport (16 atoms, 5 bands, 479 irreducible k-points): 10 s on 4 vCPUs (Intel Xeon).", "Together these used 55 vCPU-minutes."]}}